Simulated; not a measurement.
{"formula": "SiSe2", "space_group": "P2_1/c", "property": "point defect", "of": {"defect": "Al on Si's site", "site": ["Si", "4e", 0.3649, 0.1951, 0.3578]}, "method": {"name": "r²SCAN+rVV10 supercell at one k-point, searched from several starting structures in PBEsol, corrected for its size, and set against HSE06's band edges", "program": "VASP 6.6.1, with our DFT code for the band edges and the permittivity, and pydefect 0.10.1 for the correction", "known_error": "Twenty-four acceptors' levels were 0.26 eV from measured ones on average, and mostly too deep, and localised holes were up to 0.8 eV too deep; formation energies were 0.5 eV off for Schottky and Frenkel pairs, nearly all in halides, and a like calculation of neutral oxygen vacancies was 0.8 eV off."}, "notes": ["The remaining notes are on the crystal's structure and ground state.", "The gap in r²SCAN+rVV10 is typically 20 to 30% too narrow, by our tests."], "caution": "Some of these results are doubtful; see the notes after them.", "structure": {"cell": {"a": 6.302, "b": 16.984, "c": 6.173, "beta": 100.23}, "sites": [["Si", "4e", 0.1231, 0.0644, 0.1221], ["Si", "4e", 0.3649, 0.1951, 0.3578], ["Se", "4e", 0.0084, 0.0488, 0.7524], ["Se", "4e", -0.0024, 0.6809, 0.2584], ["Se", "4e", 0.4929, 0.1918, 0.7288], ["Se", "4e", 0.4856, 0.0778, 0.2434]], "relaxed_in": "r²SCAN+rVV10", "starting_structure": "a calculated one from the Materials Cloud three-dimensional crystals database, as copied in the data set Massive Atomic Diversity"}, "values": {"host_band_gap_eV": 3.24, "stable_charges": [0, -1], "further_charges_may_be_stable": true, "transition_levels": [{"charges": "0/-1", "above_valence_band_eV": 0.88, "below_conduction_band_eV": 2.37, "kind": "hole localised at the defect"}], "formation_energy_with_fermi_level_at_valence_band_top_eV": {"0": 0.75, "-1": 1.62}, "formation_energy_with_fermi_level_in_mid_gap_eV": 0.0, "growth_for_these_energies": {"favours_the_defect": "most", "chemical_potentials_from_elements_at_0_K_eV": {"Al": -2.48, "Si": -1.5}, "in_equilibrium_with": ["elemental Se", "solid Al₂Se₃ from the Materials Project"]}, "unpaired_electrons": {"0": 1, "-1": 0}, "capture_of_a_carrier": {"charge_before": 0, "captures": "electron", "zero_phonon_line_eV": 2.37, "relaxation_energy_eV": 0.36, "mean_phonon_energy_meV": 37, "huang_rhys_factor": null, "classical_barrier_to_nonradiative_capture_eV": 2.77, "emission_peak_if_radiative_eV": 2.0, "emission_width_at_300_K_eV": 0.35}}, "ground_state": {"method": "r²SCAN+rVV10", "program": "our DFT code", "energy_above_hull_meV_per_atom": 0, "magnetic_order": "none"}, "notes_on_the_results": {"notes": ["Charges from +1 to −1 were calculated, in a supercell of 72 atoms whose images lie 9.6 Å apart. There, at one mean-value k-point, away from Γ, VASP relaxed nine defect structures with PBEsol, and then, with r²SCAN+rVV10, the best at each charge that the defect held. A relaxation stops, often at its first step in the second functional, once it is predicted to gain under 4 meV more in the first or 8 meV in the second, and that gain is counted. One that runs out of steps may have up to 50 meV left. The size correction (after Kumagai and Oba) uses a static permittivity of 5.0 to 7.2 by axis. Of two sites it is on the one that is lowest at a charge of −1, by 0.06 eV in PBEsol. Its other charges were started only there, and on another site its levels may differ.", "Aligned by the mean electrostatic potential, HSE06's valence-band top lies 0.34 eV below r²SCAN+rVV10's, and its conduction-band bottom 0.26 eV above r²SCAN+rVV10's, whose gap is 2.64 eV with the supercell's settings. Unless it is said below, a deep level stays put while those edges move, so its depth changes by that edge's shift.", "At the level (0/−1) the hole is localised on a single Se (one with 1 Al and 1 Si neighbours). Its energy is taken from the orbital that it empties, in the distorted cell with that orbital filled, since r²SCAN would spread it out, and moves with the valence-band top from r²SCAN to HSE06. It isn't known whether the defect can turn positive, since no starting structure put a second hole into the first one's distortion.", "At a charge of −1, it has 4 Se at 2.39 Å, where Si had 4 Se at 2.29 Å. At a charge of 0 the defect has the localised hole. 58% of its orbital is on one Se, with 16% on another Se nearby. The first Se's bond to Si, of 2.25 Å, lengthens by 0.07 Å, and its bond to Al, of 2.40 Å, lengthens by 0.08 Å. The Se moves 0.32 Å relative to those neighbours.", "At a charge of 0 the defect can capture an electron from the conduction-band bottom, which frees 2.37 eV. The atoms then move, by 5.3 amu^½ Å in mass-weighted distance, and give 0.36 eV to phonons, so the emission peaks at 2.00 eV. Of that relaxation, 0.04 eV is the correction for the cell's size, mostly for the ions' polarisation beyond it. The motion and its forces are only those within the cell. By the forces that set off that motion, the phonons' mean energy is 37 meV, and so the Huang–Rhys factor is 9.8. That makes the band 0.27 eV wide at half its height in the cold, and 0.35 eV at 300 K. The two states' parabolas cross 2.8 eV up, which is the classical barrier to capture without light. Any error in HSE06's gap passes into these energies. Stiff modes rule the phonons' mean energy, and far softer ones the atoms' motion, so that Huang–Rhys factor can't be trusted. In our tests in GaN, this method's emission peaks were 0.15 to 0.9 eV too low.", "With the Fermi level less than 1.62 eV below the conduction-band bottom its energy is below zero, so it would form until it had pushed the Fermi level back.", "Only the nearest neighbours are listed, so longer bonds may be left out. HSE06 often makes so wide a gap too narrow, by a few tenths of an eV or, in the widest, by over 2 eV, so levels may lie further from one edge or both than is given, and one just inside the true gap may be missed. The edges' error also passes into the formation energies of charged states, and of those with a shallow or localised carrier."]}, "run_times": {"this_property": ["Our DFT code, r²SCAN single point, 2 runs (24 atoms): 21 s (16 k-points) and 58 s (64 k-points) on 4 vCPUs (Intel Xeon 6975P-C).", "Our DFT code, r²SCAN single point with band energies, 4 runs (24 atoms): from 17 s (30 k-points, bands at 4 k-points) to 80 s (16 k-points, bands at 30 k-points) on 4 vCPUs, summing to 3.1 min.", "Our DFT code, HSE06 single point with band energies (24 atoms, 16 k-points, bands at 2 k-points): 3.0 min on 32 vCPUs (AMD EPYC).", "Our DFT code, r²SCAN DFPT Γ-point phonons, permittivity and Born charges with their ground state (24 atoms, 30 k-points, further k-points of its own for the field's response): 8 s on one H100 GPU.", "pydefect, finite-size charge corrections, 15 runs: 2 to 4 s each on 4 vCPUs (AMD EPYC), summing to 37 s.", "Its runs, timed or not, include those on the perfect crystal, and any on an element, but not those behind its hull of competing phases."]}}